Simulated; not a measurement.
{"formula": "RbCmPo2", "space_group": "R-3m", "property": "band gap", "method": {"name": "HSE06, without phonons or spin–orbit coupling", "program": "dft", "known_error": "We have no test on such magnets, and in our tests on four magnetic dioxides of actinides HSE06 missed the measured gap by 0.3 eV on average."}, "notes": ["Whether the gap is direct is judged in the zone of the magnetic cell, which is twice as large as the crystal's primitive cell and folds its bands.", "Spin–orbit coupling, which is left out, may narrow this gap.", "In our tests on 27 insulators with polonium, it took 0.7 eV off the gap in the median, and up to 1.5.", "HSE06 with spin–orbit coupling isn't set up here for magnets.", "The remaining notes are on the crystal's structure and ground state.", "Nearly all the compounds of Cm and Po from which the hull is built are copies of like elements' compounds, so a missing competing phase is likelier than usual.", "The ground state's two gaps alone don't show whether spin–orbit coupling has inverted the bands.", "r²SCAN+rVV10 can choose the wrong magnetic order, or give one to a crystal that really has none."], "values": {"band_gap_eV": 1.75, "gap_type": "direct", "least_direct_gap_eV": 1.75, "band_gap_with_spin_orbit_eV": null}, "structure": {"cell": {"a": 4.661, "c": 25.858}, "sites": [["Rb", "3a", 0, 0, 0], ["Cm", "3b", 0, 0, 0.5], ["Po", "6c", 0, 0, 0.2358]], "relaxed_in": "r²SCAN+rVV10", "starting_structure": "a guess, made by putting other elements into another crystal's structure, with its cell estimated from like compounds, by learned potentials and a fit to DFT's volumes"}, "ground_state": {"method": "r²SCAN+rVV10", "program": "dft", "energy_above_hull_meV_per_atom": 0, "band_gap_eV": 1.5, "band_gap_with_spin_orbit_eV": 0.84, "magnetic_order": "antiferromagnetic"}, "run_times": {"this_property": ["HSE06 single point with band energies (8 atoms, 30 k-points, bands at 7 k-points, spin-polarised): 3.7 min on 16 vCPUs (AMD EPYC).", "PBEsol+U single point (8 atoms, 12 k-points, spin-polarised): 5 s on 4 vCPUs (AMD EPYC).", "HSE06 single point (8 atoms, 30 k-points, spin-polarised): 1.9 min on 16 vCPUs (Intel Xeon).", "Together these used 89 vCPU-minutes."]}}